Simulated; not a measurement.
{"formula": "W3Mo4", "space_group": "I4/mmm", "property": "orbital make-up of the electronic states", "method": {"name": "r²SCAN, with Löwdin's projections of the states", "program": "our DFT code", "known_error": "In our tests on 61 crystals, our DFT code and VASP agreed within 0.05 eV on a centre and 1 point on a share nine times in ten, but another choice of orbitals often changes a share by 10 to 60% of itself, and typically moves a centre by 0.1 eV, or by 0.3 for an early metal's d and 0.7 for a metal's p."}, "notes": ["Our DFT code projects the states on free atoms' orbitals, made orthogonal by Löwdin's method, and our own script averages over energy, so counts and shares are approximate.", "A shell's centre is the mean energy of the middle 80% of its filled states, over all its element's atoms, and its marks are the means around their 10% and 90% points. Its count includes its share of the bonds, so a formally empty shell has one too.", "Energies are from the Fermi level, and states are counted down to −17 eV. A shell may have gaps between its marks, so its centre is a mean and needn't be a level. Weight in a distant band can pull a mark far out, and the centre too.", "Densities of states are of both spins, and are converged to about 5%, except beside narrow peaks and in dips. Those at the Fermi level are averaged over about 0.1 eV, so beside a steep edge they take in its tail.", "The rest of the states lies in shells that aren't named, such as most elements' outer s, or in no orbital, as between the atoms. Most metals' empty p shells aren't projected on, so their neighbours' counts and shares take in part of that weight.", "These states are calculated without spin–orbit coupling, which would split W 5d."], "values": {"filled_shells": {"W 5d": {"electrons_per_atom": 4.8, "centre_eV": -3.16, "lower_mark_eV": -5.2, "upper_mark_eV": -1.2}, "Mo 4d": {"electrons_per_atom": 5.2, "centre_eV": -3.04, "lower_mark_eV": -5.0, "upper_mark_eV": -1.2}}, "states_at_the_fermi_level_per_eV_per_atom": 0.52, "mean_states_per_eV_per_atom_in_ranges_from_the_fermi_level": {"−1.5 to 0 eV": 0.51, "−0.3 to 0 eV": 0.45, "0 to 0.3 eV": 0.55, "0 to 1.5 eV": 0.81}, "shares_at_the_fermi_level_percent": {"Mo 4d": 54, "W 5d": 33, "the rest": 13}, "states_at_the_fermi_level_per_eV_per_atom_of_its_element": {"W 5d": 0.41, "Mo 4d": 0.49}}, "structure": {"cell": {"a": 3.159, "c": 22.124}, "sites": [["W", "2a", 0, 0, 0], ["W", "4e", 0, 0, 0.2859], ["Mo", "4e", 0, 0, 0.1426], ["Mo", "4e", 0, 0, 0.4286]], "relaxed_in": "r²SCAN", "starting_structure": "a calculated one from the Alexandria database"}, "ground_state": {"method": "r²SCAN", "program": "our DFT code", "energy_above_hull_meV_per_atom": 6, "magnetic_order": "none"}, "notes_on_the_results": {"notes": ["Within 1.5 eV of the Fermi level the density of states, per eV and atom and averaged over about 0.1 eV, is highest (1.13) at the upper end of that range. Within 1.5 eV of the Fermi level it is lowest (0.37) at −0.35 eV."]}, "run_times": {"this_property": ["Our DFT code, r²SCAN single point with density of states (7 atoms, 11×11×11 k-mesh, 21×21×21 k-mesh for the density of states): 21 s on 16 vCPUs (AMD EPYC)."]}}